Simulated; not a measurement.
{"formula": "AgTaF6", "space_group": "P-31c", "property": "dielectric response", "method": {"name": "r²SCAN perturbation theory, at 0 K", "program": "dft", "known_error": "In our tests against measurements, in r²SCAN, electronic permittivities under 5, in transition metals' compounds, were typically 10% off (4 crystals), and static ones under 20 were 4% off (85, mostly measured at room temperature)."}, "notes": ["The indices and the reflectance, at normal incidence, hold well below the gap and above the vibrations, and the polarisability is by Clausius and Mossotti's relation. A single permittivity is a mean over directions, and the single index and the reflectance follow from the mean electronic permittivity. The principal indices are listed lowest first, and the birefringence is their spread.", "Tensors have x along a and y in the plane of a and b, and a Born tensor is that of the atom at its site's listed position, with a row for each direction of the field.", "The listed frequencies are harmonic, at Γ and transverse, with each degenerate set given once. Stability away from Γ wasn't calculated.", "The values leave out spin–orbit coupling.", "The remaining notes are on the crystal's structure and ground state.", "r²SCAN puts Cu's and Ag's filled d levels too high, so such a compound's gap is typically 1 to 2 eV too narrow, and can close.", "With spin–orbit coupling a gap in r²SCAN is usually too narrow, so it needn't be nearer the real one than the gap without."], "values": {"static_permittivity": 5.94, "electronic_permittivity": 2.31, "ionic_permittivity": 3.63, "refractive_index": 1.52, "principal_refractive_indices": [1.509, 1.509, 1.546], "birefringence": 0.037, "reflectance_below_the_gap": 0.043, "electronic_polarisability_Å3_per_formula_unit": 9.51, "static_permittivity_tensor": [[6.0, 0, 0], [0, 6.0, 0], [0, 0, 5.83]], "electronic_permittivity_tensor": [[2.28, 0, 0], [0, 2.28, 0], [0, 0, 2.39]], "born_charges_e": [{"site": "Ag", "mean": 1.41, "tensor": [[1.29, 0, 0], [0, 1.29, 0], [0, 0, 1.65]]}, {"site": "Ta", "mean": 5.34, "tensor": [[5.32, 0.32, 0], [-0.32, 5.32, 0], [0, 0, 5.39]]}, {"site": "F", "mean": -1.13, "tensor": [[-0.72, 0.28, 0.23], [0.33, -1.48, -0.76], [0.24, -0.72, -1.17]]}], "infrared_active_frequencies_cm-1": [37, 73, 90, 123, 133, 179, 203, 207, 215, 540, 549, 571], "permittivity_that_each_adds": [0.23, 1.09, 0.44, 0.03, 0.0, 0.31, 0.15, 0.42, 0.21, 0.27, 0.23, 0.25], "other_optical_frequencies_cm-1": [40, 56, 62, 68, 99, 126, 155, 180, 232, 268, 273, 278, 278, 565, 573, 661, 684, 686], "highest_polar_longitudinal_frequency_cm-1": 660}, "structure": {"cell": {"a": 5.284, "c": 10.812}, "sites": [["Ag", "2c", "1/3", "2/3", 0.25], ["Ta", "2b", 0, 0, 0], ["F", "12i", 0.0047, 0.2957, 0.103]], "relaxed_in": "r²SCAN", "starting_structure": "a calculated one from the Alexandria database"}, "ground_state": {"method": "r²SCAN", "program": "dft", "energy_above_hull_meV_per_atom": 6, "magnetic_order": "none"}, "notes_on_the_results": {"notes": ["Of the 3.63 that the ions add to the mean permittivity, 1.09 comes from the vibration at 73 cm⁻¹ (kinetic energy 64% Ag, 24% F and 12% Ta), 0.44 from that at 90 cm⁻¹ (54% Ag and 38% F) and 0.42 from that at 207 cm⁻¹ (76% F and 23% Ta). The lowest vibration that adds 0.1 or more is at 37 cm⁻¹ (58% Ta and 42% F), and adds 0.23. The polar vibrations' mean frequency, weighted by what each adds and taken over inverse squares, is 88 cm⁻¹.", "The lowest optical vibration's kinetic energy is 58% Ta and 42% F, and the highest one's 100% F.", "The structure's symmetry forbids piezoelectricity.", "The remaining notes are on the crystal's structure and ground state.", "The crystal lies 6 meV per atom above another structure of this formula, a measured one (COD 1509333) in space group P4_2/mcm."]}, "run_times": {"this_property": ["r²SCAN DFPT Γ-point phonons, permittivity and Born charges with their ground state (16 atoms, 48 k-points, further k-points of its own for the field's response): 39 s on 16 vCPUs (Intel Xeon)."]}}